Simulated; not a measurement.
{"formula": "CsCuO2", "space_group": "Cmcm", "property": "effective masses", "method": {"name": "r²SCAN without spin–orbit coupling or phonons, as the bare bands' conductivity masses, averaged over each edge's carriers at 300 K", "program": "The DFT code and BoltzTraP2 26.3.1", "known_error": "We have no test on the edges of a gap that may lie between d levels, whose masses depend strongly on the functional."}, "notes": ["A carrier's mass is the harmonic mean over directions.", "The distance to the next band is the least at one k-point, among the states within 0.1 eV of the edge.", "Coordinates of k are in the reciprocal axes of the conventional cell.", "The remaining notes are on the crystal's structure and ground state.", "In our tests on oxides and fluorides of Cu or Ag that is beyond divalent, the gap in r²SCAN was typically 45 to 65% narrower than HSE06's, which may itself be too wide."], "caution": "Some of these results are doubtful; see the notes after them.", "values": {"electron_mass_mₑ": 2.2, "electron_masses_by_direction_mₑ": {"along c": 0.82, "along a": 9.1, "along b": 46}, "electron_density_of_states_mass_mₑ": 7.7, "effective_density_of_conduction_states_at_300_K_per_cm3": 5.3e+20, "conduction_bottom_at": "near k = (0.03, 0.08, 0.47)", "distance_to_the_next_conduction_band_eV": 0.0, "hole_mass_mₑ": 2.9, "hole_masses_by_direction_mₑ": {"along c": 1.2, "along a": 6.2, "along b": 13}, "hole_density_of_states_mass_mₑ": 7.3, "effective_density_of_valence_states_at_300_K_per_cm3": 5e+20, "valence_top_at": "near k = (0.47, 0, 0)", "distance_to_the_next_valence_band_eV": 0.0}, "structure": {"cell": {"a": 5.32, "b": 12.168, "c": 5.418}, "sites": [["Cs", "4c", 0, 0.1847, 0.25], ["Cu", "4c", 0, 0.4983, 0.25], ["O", "8f", 0, 0.4002, -0.0032]], "relaxed_in": "r²SCAN", "starting_structure": "a measured one from the Crystallography Open Database"}, "ground_state": {"method": "r²SCAN", "program": "dft", "energy_above_hull_meV_per_atom": 0, "magnetic_order": "none"}, "notes_on_the_results": {"notes": ["HSE06 puts the valence top at Γ, so the holes' masses may differ from these.", "The gap of these bands, 1.35 eV, is well under HSE06's with spin–orbit coupling, 3.02, but HSE06 can overstate the gaps of such compounds, so either may be the nearer."]}, "run_times": {"this_property": ["r²SCAN single point with band energies, 2 runs (8 atoms, 75 k-points): 5 s (bands at 2 k-points) and 11 s (bands at 62 k-points) on 4 vCPUs (AMD EPYC).", "r²SCAN single point with band energies, 5 runs (8 atoms, 75 k-points): from 7 s (bands at 248 k-points) to 10 s (bands at 320 k-points) on 16 vCPUs (AMD EPYC), summing to 43 s.", "BoltzTraP2, band interpolation and Boltzmann transport (8 atoms, 4 bands, 797 irreducible k-points): 24 s on 4 vCPUs (AMD EPYC).", "Together these used 14 vCPU-minutes."]}}